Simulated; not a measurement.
{"formula": "NdCrO4", "space_group": "I4_1/amd", "property": "dielectric response", "method": {"name": "r²SCAN+U (U = 1 eV on Cr) finite displacements for the vibrations and the Born charges, by forces and Berry phases, and HSE06 perturbation theory for the electronic permittivity, at 0 K, in its magnetic order", "program": "our DFT code", "known_error": "In our tests of this method on magnetic insulators in which HSE06 gave a value, most of them with a U, the electronic permittivity was typically 5% from the measured one (12 crystals, whose mean errors reached 10%), and the static one typically 7% (15, many measured at room temperature, whose mean errors reached 21%), but no tested crystal had 4f in the core."}, "notes": ["Perturbation theory here doesn't take r²SCAN with spin, so the electronic permittivity is HSE06's, on the same structure.", "The indices and the reflectance, at normal incidence, hold well below the gap and above the vibrations, and the polarisability is by Clausius and Mossotti's relation. A single permittivity is a mean over directions, and the single index and the reflectance follow from the mean electronic permittivity. The principal indices are listed lowest first, and the birefringence is their spread.", "Tensors have x along a and y in the plane of a and b, and a Born tensor is that of the atom at its site's listed position, with a row for each direction of the field.", "The listed frequencies are harmonic, at Γ and transverse, with each degenerate set given once, and a negative one is imaginary. Stability away from Γ wasn't calculated.", "The remaining notes are on the crystal's structure and ground state.", "Nd is calculated as trivalent, with its 4f electrons held in the core, so their moment and levels are left out. Its PAW file is pslibrary's, regenerated with an added f projector that was set by agreement with VASP.", "r²SCAN+U can choose the wrong magnetic order, or give one to a crystal that really has none."], "caution": "Some of these results are doubtful; see the notes after them.", "structure": {"origin_choice": 2, "cell": {"a": 7.327, "c": 6.408}, "sites": [["Nd", "4a", 0, 0.75, 0.125], ["Cr", "4b", 0, 0.25, 0.375], ["O", "16h", 0, 0.073, 0.2041]], "relaxed_in": "r²SCAN+U (U = 1 eV on Cr)", "starting_structure": "a measured one from the Crystallography Open Database"}, "values": {"static_permittivity": null, "electronic_permittivity": 3.93, "ionic_permittivity": null, "refractive_index": 1.98, "principal_refractive_indices": [1.919, 1.919, 2.104], "birefringence": 0.185, "reflectance_below_the_gap": 0.109, "electronic_polarisability_Å3_per_formula_unit": 10.1, "static_permittivity_tensor": null, "electronic_permittivity_tensor": [[3.68, 0, 0], [0, 3.68, 0], [0, 0, 4.43]], "born_charges_e": [{"site": "Nd", "mean": 4.59, "tensor": [[4.27, 0, 0], [0, 4.27, 0], [0, 0, 5.23]]}, {"site": "Cr", "mean": 3.88, "tensor": [[3.8, 0, 0], [0, 3.8, 0], [0, 0, 4.03]]}, {"site": "O", "mean": -2.12, "tensor": [[-0.92, 0, 0], [0, -3.12, -1.22], [0, -1.07, -2.31]]}], "infrared_active_frequencies_cm-1": [163, 240, 277, 285, 470, 727, 849], "permittivity_that_each_adds": null, "other_optical_frequencies_cm-1": [-124, 80, 81, 108, 129, 152, 158, 243, 252, 369, 405, 471, 494, 769, 858, 869, 883], "highest_polar_longitudinal_frequency_cm-1": 966}, "ground_state": {"method": "r²SCAN+U", "program": "our DFT code", "energy_above_hull_meV_per_atom": 0, "magnetic_order_without_4f_moments": "antiferromagnetic"}, "notes_on_the_results": {"notes": ["The static permittivity is too unsure to count as a result. A vibration at Γ is imaginary, at 124i cm⁻¹, so in r²SCAN+U the crystal would distort, unless zero-point motion or heat holds it. The ions' response holds only at a minimum. Moving the atoms along the vibration at 124i cm⁻¹ would lower the space group to Fddd. As calculated, the static permittivity would be 10.9 in the plane of a and b and 11.6 along c, with a mean of 11.1.", "The lowest optical vibration's kinetic energy is 100% O, and the highest one's 100% O.", "Where the gap without exact exchange is narrow or closed, as it is here, HSE06's electronic permittivity can be far off.", "The structure's symmetry forbids piezoelectricity.", "For comparison, the crystal was relaxed again and calculated wholly in PBEsol, with a U of 2.8 eV on Cr. Its volume there is 1.4% smaller. Its gap on the k-mesh is then 0.40 eV. That gives a mean electronic permittivity of 4.84 and no firm static one, with the lowest vibration at 514i cm⁻¹. That relaxation, and any run in PBEsol with phonons or Berry phases, count in this record's times, but not in its values.", "The remaining notes are on the crystal's structure and ground state.", "In our tests on oxides of tetravalent or pentavalent Cr, so narrow a gap in r²SCAN with a U was typically a quarter of HSE06's. So it may be several times too narrow, though the only one that we could set against measurement was too wide."]}, "run_times": {"this_property": ["Our DFT code, r²SCAN+U finite-difference Γ-point phonons with their ground state (12 atoms, 6×6×6 k-mesh, spin-polarised): 7.3 min on 16 vCPUs (Intel Xeon).", "Our DFT code, r²SCAN+U single point with Berry-phase polarisation, 3 runs (12 atoms, 6×6×6 k-mesh, spin-polarised): 34 to 55 s each on 4 vCPUs (Intel Xeon), summing to 2.3 min.", "Our DFT code, r²SCAN+U single point with Berry-phase polarisation, 6 runs (12 atoms, 6×6×6 k-mesh, spin-polarised): 18 to 35 s each on 16 vCPUs (Intel Xeon), summing to 2.6 min.", "Our DFT code, HSE06 single point (12 atoms, 45 k-points, spin-polarised): 7.0 min on 16 vCPUs (Intel Xeon).", "Our DFT code, HSE06 DFPT permittivity and Born charges with their ground state (12 atoms, 45 k-points, spin-polarised): 33 min on 32 vCPUs (Intel Xeon).", "Our DFT code, PBEsol+U single point, 5 runs (12 atoms, spin-polarised): from 5 s (3×3×3 k-mesh, light settings) to 2.0 min (4×4×4 k-mesh) on 4 vCPUs (AMD EPYC), summing to 2.8 min.", "Our DFT code, PBEsol+U search for the lowest filling of the orbitals, 2 runs (12 atoms, 3×3×3 k-mesh, spin-polarised, light settings): 5 s to 2.5 min each on 4 vCPUs (AMD EPYC).", "Our DFT code, PBEsol+U relaxation (12 atoms, 5×5×5 k-mesh, spin-polarised, 5 steps): 59 s on 4 vCPUs (AMD EPYC).", "Our DFT code, PBEsol+U single point with band energies (12 atoms, 6×6×6 k-mesh, bands at 95 k-points, spin-polarised): 34 s on 16 vCPUs (AMD EPYC).", "Our DFT code, PBEsol+U single point with band energies, 2 runs (12 atoms, 6×6×6 k-mesh, spin-polarised): 35 s (bands at 17 k-points) and 40 s (bands at 13 k-points) on 4 vCPUs (AMD EPYC).", "Our DFT code, PBEsol+U DFPT Γ-point phonons, permittivity and Born charges with their ground state (12 atoms, 6×6×6 k-mesh, 6×6×6 k-mesh for the field's response in a reduced basis, 800-point k-mesh for the sum of the electric susceptibility, spin-polarised): 9.0 min on 16 vCPUs (Intel Xeon).", "Together these used 25 vCPU-hours."]}}